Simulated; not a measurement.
{"formula": "Ni4Zn", "space_group": "R-3m", "property": "plasma frequency and Fermi velocity", "method": {"name": "r²SCAN", "program": "The DFT code and BoltzTraP2 26.3.1", "known_error": "In our tests on 28 metals, its plasma frequencies missed the measured ones by 13% in the median and were mostly too high, most of all in the magnets Fe and FeSn, at 1.7 and 2.6 times the measured."}, "notes": ["BoltzTraP2 interpolated the bands from 4043 irreducible k-points. The sums over the Fermi surface are at 300 K, without spin–orbit coupling. The plasma frequency is Drude's, unscreened. All electrons are taken to have one mean free path λ, which isn't calculated. Correlations that make electrons heavier are left out.", "These are the figures of the magnetic order that is given, and can change much with that order.", "The remaining notes are on the crystal's structure and ground state.", "Another structure of this formula, one from Alexandria in space group I4/m, lies 56 meV per atom below the crystal.", "r²SCAN can give a metal moments that are too large, or that the real one lacks, and can choose the wrong order."], "caution": "The crystal's structure or ground state is in some doubt; see the notes after the results.", "values": {"plasma_frequency_eV": 5.02, "rms_fermi_velocity_1e5_m_per_s": 3.26, "resistivity_times_mean_free_path_1e-16_ohm_m2": 7.23, "lowest_plasma_frequency_eV": 3.99, "highest_plasma_frequency_eV": 5.47, "resistivity_times_mean_free_path_along_best_axis_1e-16_ohm_m2": 5.87, "resistivity_times_mean_free_path_along_worst_axis_1e-16_ohm_m2": 13.5}, "structure": {"cell": {"a": 2.506, "c": 30.263}, "sites": [["Ni", "6c", 0, 0, 0.1993], ["Ni", "6c", 0, 0, 0.4018], ["Zn", "3a", 0, 0, 0]], "relaxed_in": "r²SCAN", "starting_structure": "a calculated one from the Alexandria database"}, "ground_state": {"method": "r²SCAN", "program": "dft", "energy_above_hull_meV_per_atom": 75, "magnetic_order": "antiferromagnetic", "kind_of_order_is_decided_in_this_method": false}, "notes_on_the_results": {"notes": ["The plasma frequency is 5.47 eV in the ab plane and 3.99 along c, with a root mean square of 5.02. On their own k-mesh, these sums have 1.00 states per eV and atom at the Fermi level.", "The resistivity times λ is 5.87 × 10⁻¹⁶ Ω m² in the ab plane and 13.5 along c, with a harmonic mean of 7.23.", "The remaining notes are on the crystal's structure and ground state.", "The magnetic order is undecided, since the lowest states are too close to rank with confidence."]}, "run_times": {"this_property": ["r²SCAN single point with band energies, 22 runs (10 atoms, 800 k-points, spin-polarised): from 12 s (bands at 80 k-points) to 86 s (bands at 336 k-points) on 16 vCPUs, summing to 17 min.", "BoltzTraP2, band interpolation and Boltzmann transport, 4 runs (10 atoms, 28 bands): from 13 s (80 irreducible k-points) to 25 s (1,344 irreducible k-points) on 4 vCPUs (AMD EPYC), summing to 70 s.", "BoltzTraP2, band interpolation and Boltzmann transport (10 atoms, 28 bands, 4,043 irreducible k-points): 62 s on 32 vCPUs (AMD EPYC).", "Together these used 5.1 vCPU-hours."]}}